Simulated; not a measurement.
{"formula": "C7H5O2I", "space_group": "P2_1", "property": "band gap under pressure", "method": {"name": "r²SCAN+rVV10, from cells of slightly less and more volume with the shape and atoms relaxed, at 0 K", "program": "dft", "known_error": "In our tests of r²SCAN on nine mostly stiff crystals without moments, the gap's dE/d ln V was on average 1.0 eV from the measured one and its dE/dP 7 meV per GPa, though a soft crystal's error per GPa can be many times that."}, "notes": ["Its molecules, chains or layers are only weakly bound to one another, so the modulus, and any slope per GPa, is rough.", "The slopes leave out spin–orbit coupling, which can change them.", "The remaining notes are on the crystal's structure and ground state.", "In a crystal of molecules, the gap in r²SCAN+rVV10 was typically 35 to 45% narrower than by G₀W₀ in our tests."], "values": {"gap_slope_with_pressure_meV_per_GPa": -157, "gap_slope_with_log_volume_eV": 2.01, "least_direct_gap_slope_with_log_volume_eV": 1.85, "hydrostatic_bulk_modulus_GPa": 12.8}, "structure": {"cell": {"a": 4.033, "b": 5.848, "c": 14.682, "beta": 91.42}, "sites": [["C", "2a", 0.0291, 0.0054, 0.1693], ["C", "2a", 0.0427, 1, 0.2636], ["C", "2a", 0.076, 0.3404, 0.6745], ["C", "2a", 0.1289, 0.3423, 0.8939], ["C", "2a", 0.2466, 0.1416, 0.6933], ["C", "2a", 0.3002, 0.1433, 0.8641], ["C", "2a", 0.3481, 0.0553, 0.7787], ["H", "2a", 0.0255, 0.3819, 0.6034], ["H", "2a", 0.1339, 0.1969, 0.0645], ["H", "2a", 0.1717, 0.1448, 0.2944], ["H", "2a", 0.4062, 0.0439, 0.9202], ["H", "2a", 0.4873, 0.897, 0.7788], ["O", "2a", 0.106, 0.3875, 0.977], ["O", "2a", 0.1789, 0.1807, 0.1316], ["I", "2a", 0.3869, 0.9417, 0.5804]], "relaxed_in": "r²SCAN+rVV10", "starting_structure": "a measured one from the Crystallography Open Database"}, "ground_state": {"method": "r²SCAN+rVV10", "program": "dft", "energy_above_hull_meV_per_atom": 301, "band_gap_eV": 2.37, "band_gap_with_spin_orbit_eV": 2.35, "magnetic_order": "none"}, "notes_on_the_results": {"notes": ["With 2% less and more volume (steps of 0.02 in ln V), and the shape and atoms relaxed, the pressure changes by +0.28 and −0.24 GPa, which is a bulk modulus of 12.8 GPa. Each 1% of volume changes a by 0.68%, b by 0.16% and c by 0.17%, and the angles too.", "The r²SCAN+rVV10 gap changes by −42 meV when squeezed and by +39 meV when stretched, so dE/d ln V is 2.01 eV and dE/dP is −156.9 meV per GPa.", "The least direct gap changes by −38 meV when squeezed and by +36 meV when stretched, so its dE/d ln V is 1.85 eV and its dE/dP is −144.4 meV per GPa."]}, "run_times": {"this_property": ["r²SCAN+rVV10 relaxation in a fixed cell, 9 runs (30 atoms, 112 k-points): from 21 s (1 step) to 82 s (7 steps) on 16 vCPUs, summing to 6.9 min.", "r²SCAN+rVV10 single point with band energies, 3 runs (30 atoms, 24 k-points): from 9 s (bands at 48 k-points) to 13 s (bands at 45 k-points) on 16 vCPUs (AMD EPYC), summing to 32 s.", "Together these used 2.0 vCPU-hours."]}}